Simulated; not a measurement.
{"formula": "Nd2Be2SiO7", "space_group": "P-42_1m", "property": "lattice thermal conductivity", "of": {"temperature_K": 300}, "method": {"name": "the phonons' Boltzmann equation with three-phonon, four-phonon and isotope scattering, and wave-like tunnelling between branches, on forces from r²SCAN", "program": "Our DFT code, phono3py 4.13 and FourPhonon 1.3, with our own scripts for the force constants", "known_error": "In our test of r²SCAN near 300 K on 44 crystals that are bonded in three dimensions, it lay typically 13% above single crystals' measured values and 50% above polycrystals', and one in ten was off by a factor of 2."}, "notes": ["The conductivity is a mean over directions, for the perfect lattice as it is at 0 K, whether or not that survives to this temperature.", "The force constants were fitted to the forces in 58 randomly displaced supercells, with Born charges found by perturbation theory in our DFT code with r²SCAN.", "The strongest bonds set the cubic forces' share, which says little of a loosely held atom.", "The carriers' medians are weighted by the heat that each mode carries, and that of the free path needn't be the product of the other two. These medians follow whichever modes still carry the heat, so more scattering can raise them.", "Branches are counted from the lowest at each wavevector.", "The phonons' mesh has 225 wavevectors, and a listed mode's share of the heat is that of all its equivalent wavevectors together. The modes nearest Γ also stand for the longer waves that the mesh misses, so their shares, and those of the lowest frequencies, depend on the mesh.", "Tunnelling between branches is in the conductivity, and is left out of the shares of the heat and of the medians.", "The 4f levels of Nd, which scatter phonons and hold heat in a real crystal, are left out.", "Wavevectors q are in the reciprocal axes of the conventional cell.", "Our tests of these vibrations against measurement had no crystal with a partly filled 4f shell in the core.", "The remaining notes are on the crystal's structure and ground state.", "Nd is calculated as trivalent, with its 4f electrons held in the core, so their moment and levels are left out. Its PAW file is pslibrary's, regenerated with an added f projector that was set by agreement with VASP.", "The gap in r²SCAN is usually too narrow, but the 4f levels that are left out, above all Pr's and Tb's, can really lie inside a wide gap, and make the real one narrower still."], "structure": {"cell": {"a": 7.471, "c": 4.872}, "sites": [["Nd", "4e", 0.1604, 0.6604, 0.494], ["Be", "4e", 0.365, 0.865, 0.0359], ["Si", "2a", 0, 0, 0], ["O", "2c", 0, 0.5, 0.8312], ["O", "4e", 0.3592, 0.8592, 0.7128], ["O", "8f", 0.0766, 0.1641, 0.8103]], "relaxed_in": "r²SCAN", "starting_structure": "a measured one from the Crystallography Open Database"}, "values": {"conductivity_W_per_m_K": 8.7, "conductivity_by_axis_W_per_m_K": {"a": 8.4, "b": 8.4, "c": 9.4}, "isotopically_pure_conductivity_W_per_m_K": 8.9, "conductivity_in_100_nm_grains_W_per_m_K": 4.8, "conductivity_by_axis_within_one_100_nm_grain_W_per_m_K": {"a": 5.1, "b": 5.1, "c": 4.0}, "frequency_below_which_heat_is_carried_in_100_nm_grains_cm-1": {"50%": 84, "90%": 293}, "percent_of_heat_by_the_lowest_three_branches_in_100_nm_grains": 64, "lattice_thermal_diffusivity_mm2_per_s": 3.6, "isochoric_heat_capacity_MJ_per_m3_K": 2.44, "heat_carriers": {"median_free_path_nm": 87, "median_speed_km_per_s": 3.7, "median_lifetime_ps": 24, "percent_of_heat_capacity_that_carries_half_the_heat": 0.46}, "frequency_below_which_heat_is_carried_cm-1": {"50%": 61, "90%": 156}, "percent_of_heat_by_frequency_cm-1": {"0 to 50": 28, "50 to 100": 51, "100 to 150": 9, "150 to 200": 3, "200 to 250": 2, "250 to 300": 2, "over 300": 5}, "percent_of_heat_by_branch": {"1": 26, "2": 27, "3": 27, "4": 2, "5": 1, "6": 0, "7 to 72": 17}, "modes_that_carry_the_most_heat": [{"branch": 3, "at": "q = (0, 0, 1/9)", "equivalent_wavevectors": 2, "frequency_cm-1": 53, "speed_km_per_s": 6.8, "lifetime_ps": 100, "percent_of_heat": 12.2}, {"branch": 1, "at": "q = (1/5, 0, 1/9)", "equivalent_wavevectors": 8, "frequency_cm-1": 46, "speed_km_per_s": 3.7, "lifetime_ps": 66, "percent_of_heat": 9.3}, {"branch": 3, "at": "q = (1/5, 0, 0)", "equivalent_wavevectors": 4, "frequency_cm-1": 64, "speed_km_per_s": 6.5, "lifetime_ps": 24, "percent_of_heat": 6.6}, {"branch": 2, "at": "q = (1/5, 0, 1/9)", "equivalent_wavevectors": 8, "frequency_cm-1": 47, "speed_km_per_s": 3.9, "lifetime_ps": 32, "percent_of_heat": 4.9}, {"branch": 2, "at": "q = (1/5, 0, 0)", "equivalent_wavevectors": 4, "frequency_cm-1": 37, "speed_km_per_s": 4.0, "lifetime_ps": 46, "percent_of_heat": 4.8}, {"branch": 2, "at": "q = (1/5, 1/5, 1/9)", "equivalent_wavevectors": 8, "frequency_cm-1": 57, "speed_km_per_s": 3.5, "lifetime_ps": 31, "percent_of_heat": 3.5}, {"branch": 3, "at": "q = (1/5, 0, 1/9)", "equivalent_wavevectors": 8, "frequency_cm-1": 78, "speed_km_per_s": 5.3, "lifetime_ps": 11, "percent_of_heat": 3.3}, {"branch": 1, "at": "q = (1/5, 0, 0)", "equivalent_wavevectors": 4, "frequency_cm-1": 34, "speed_km_per_s": 3.7, "lifetime_ps": 33, "percent_of_heat": 3.0}], "heat_capacity_weighted_anharmonic_linewidth_percent_of_frequency": 1.6, "cubic_forces_at_classical_thermal_displacements_percent_of_harmonic": 14, "four_phonon_percent_of_heat_carrying_phonons_scattering": 4, "tunnelling_percent_of_conductivity": 6}, "ground_state": {"method": "r²SCAN", "program": "our DFT code", "energy_above_hull_meV_per_atom": 0, "magnetic_order_without_4f_moments": "none"}, "notes_on_the_results": {"notes": ["The conductivity would be 4% higher without four-phonon scattering, and unchanged in the relaxation-time approximation.", "Our own correction for the longest sound waves, which phono3py's mesh samples poorly, gives 20% of the conductivity.", "The grains' walls are taken to scatter every phonon. The conductivity in grains includes 0.53 W/(m K) of tunnelling, which was calculated again with the walls' scattering added to the modes' widths. The values by axis within one grain include tunnelling.", "Tunnelling isn't calculated again for the mean values without four-phonon scattering and with one isotope of each element, but is held at 0.53 W/(m K).", "By the fitted force constants, the lowest optical mode at Γ is 99 cm⁻¹, moving the atoms mostly along c, with 87% of its kinetic energy on Nd and 11% on O; and the lowest mode of the waves that double the cell, at X, is 76 cm⁻¹, moving the atoms mostly along c, with 77% of its kinetic energy on Nd and 17% on O. A mode can be low because its atoms are heavy, so these shares needn't show which atom is held most loosely.", "A separate calculation of its harmonic spectrum, by frozen waves, found no imaginary mode at its own wavevectors."]}, "run_times": {"this_property": ["Drawing of randomly displaced supercells: 3 s on 4 vCPUs (AMD EPYC).", "Our DFT code, r²SCAN single point, 60 runs: from 11 s (72 atoms, 2×2×2 k-mesh) to 30 s (120 atoms, 2×2×2 k-mesh) on 16 vCPUs, summing to 17 min.", "Our DFT code, r²SCAN single point, 2 runs (72 atoms, 4 k-points): 22 s each on 4 vCPUs (AMD EPYC).", "Our DFT code, r²SCAN DFPT permittivity and Born charges with their ground state (24 atoms, 45 k-points, 96-point k-mesh for the field's response in a reduced basis): 80 s on 16 vCPUs (AMD EPYC).", "phono3py and FourPhonon, phonon Boltzmann transport with three-phonon scattering and randomly sampled four-phonon processes, after a fit of force constants to given forces (24 atoms, 225 three-phonon q-points): 3.2 min on 16 vCPUs (AMD EPYC).", "Together these used 5.9 vCPU-hours."]}}